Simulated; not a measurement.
{"material": "amorphous Ge₃₄Te₆₆", "family": "selector and phase-change alloys", "design": {"base": "Te", "second": "Ge", "second_percent": 34, "third": null, "third_percent": 0, "fourth": null, "fourth_percent": 0}, "nominal_atomic_percent": {"Ge": 34.0, "Te": 66.0}, "method": "One cell of this glass, which learned potentials quenched from the melt and DFT then relaxed. One cell's values scatter about the glass's. The melts were cooled under a load, which was chosen to bring six trial glasses near their measured densities. So fast a quench leaves more disorder than a real glass has, and the composition may really crystallise or unmix. VASP then calculated the cells in r²SCAN+rVV10 at one k-point, without spin. A cell counts as relaxed if no force is over 0.15 eV/Å. A learned potential proposes how the ions follow a strain or a field, and directions in which it slides are pinned. That can leave one cell's modulus a fifth too high. The moduli are Voigt's averages, an upper bound. Neighbours are counted within 0.4 Å of the sum of their covalent radii but not across four-membered rings, and their means are over the atoms. The mean bond length averages each kind of bond's median. The formation energy is from the elements' crystals and molecules, whose runs had their own cutoff and k-meshes, with no correction. The electrons' responses are plain r²SCAN's. The spectrum is of independent electrons on a finer mesh, with the empty bands raised by HSE06's shift. Tauc's line is fitted where α is 100,000 to 400,000 per cm. The index is at 1550 nm, from that spectrum alone. The index leaves out the defects' absorption, below the Tauc gap or under 0.25 eV in r²SCAN. A nearly gapless cell's index can be a fifth from the others'.", "check_against_measurements": {"summary": "Against measurements on chalcogenide films and glasses, this method's mean error, and its root-mean-square error in a change, were: density 3% low and 4% (32 cases, and 1 with no value); Young's modulus 14% low and 20% (32 cases); index 7% high and 11% (18 cases); dielectric constant κ 4% high and 24% (8 cases, and 2 with no value); Tauc gap 22% low and 29% (27 cases). Over amorphous materials of all sorts, they were 1% high and 2% for 50 bond lengths, and 1% high and 13% for 53 coordination numbers. Between like materials the Tauc gap did no better than predicting no change. There were too few cases to judge dielectric constant κ. No formation energy or thermal conductivity was compared.", "properties": {"density": {"bar": "met", "least_change_taken_as_resolved": "10%"}, "Young's modulus": {"bar": "missed, with an error in a change of 20%, against a bar of 13% and 44% for predicting no change", "least_change_taken_as_resolved": "22%"}, "refractive index": {"bar": "missed, with an error in a change of 11%, against a bar of 3.5% and 22% for predicting no change", "least_change_taken_as_resolved": "13%"}, "mean bond length": {"bar": "missed, with an error in a change of 2.7% among films, against a bar of 2% and 22% for predicting no change", "least_change_taken_as_resolved": "4%"}, "mean coordination number": {"bar": "missed, with an error in a change of 13% (15% among films), against a bar of 10% and 69% for predicting no change", "least_change_taken_as_resolved": "17%"}}, "failed": {"Tauc gap, between like materials": "an error in a change of 29%, against a bar of 9% and 24% for predicting no change"}}, "atoms_in_the_cell": {"Ge": 34, "Te": 66}, "density_g_per_cm3": 5.471, "youngs_modulus_gpa": 24.693, "mean_coordination": 2.74, "mean_bond_length_angstrom": 2.698, "formation_energy_ev_per_atom": 0.073, "refractive_index": 4.689, "tauc_gap_ev": 0.382, "bulk_modulus_gpa": 18.637, "shear_modulus_gpa": 9.652, "hse06_gap_between_levels_at_gamma_ev": 0.374, "failures": ["It gave no response to a field. Its gap in r²SCAN is under 0.25 eV, which is too narrow for a finite field."], "structure_from_the_learned_potential": {"cubic_cell_side_angstrom": 14.814, "positions_angstrom": {"Ge": [[8.864, 10.528, 12.557], [10.396, 0.299, 8.548], [5.103, 10.07, 11.55], [10.207, 6.446, 13.245], [4.103, 1.34, 11.07], [9.442, 1.545, 2.69], [14.073, 13.13, 4.719], [13.242, 13.672, 14.611], [0.922, 5.657, 4.843], [9.548, 10.059, 2.169], [8.944, 3.481, 5.529], [2.988, 3.956, 13.317], [11.1, 14.551, 3.045], [2.23, 9.392, 4.278], [10.348, 12.152, 3.24], [3.986, 5.806, 7.795], [2.393, 12.802, 6.023], [7.061, 10.263, 5.366], [3.359, 5.192, 4.161], [11.779, 2.595, 12.258], [11.299, 10.648, 6.512], [1.489, 13.939, 10.009], [13.182, 7.074, 2.78], [2.748, 7.944, 13.917], [7.446, 1.906, 11.082], [12.425, 2.683, 5.771], [4.352, 0.869, 5.062], [11.194, 6.361, 8.986], [10.215, 8.41, 5.798], [7.187, 12.925, 9.957], [14.128, 5.969, 13.935], [1.749, 1.909, 7.515], [0.195, 4.035, 11.357], [8.664, 4.921, 1.734]], "Te": [[0.454, 12.023, 14.594], [4.739, 1.373, 2.49], [1.856, 0.414, 12.217], [11.837, 5.213, 0.135], [4.181, 5.878, 14.553], [2.744, 4.149, 10.694], [6.844, 3.835, 12.69], [5.205, 13.19, 5.593], [12.576, 10.913, 4.07], [5.684, 11.542, 3.4], [0.0, 4.674, 7.092], [0.416, 3.508, 14.041], [3.526, 14.788, 8.583], [11.319, 12.671, 9.398], [13.294, 2.689, 9.955], [1.638, 0.529, 5.108], [14.768, 8.172, 4.88], [5.702, 5.274, 9.734], [14.553, 12.071, 7.202], [8.884, 7.26, 7.761], [10.479, 3.336, 7.595], [5.136, 7.903, 6.677], [3.827, 7.917, 2.885], [14.116, 6.503, 11.414], [5.15, 11.388, 9.264], [6.265, 14.453, 11.95], [7.757, 14.62, 8.021], [9.879, 0.938, 11.197], [11.734, 14.813, 5.614], [8.486, 2.537, 0.431], [14.197, 14.527, 8.499], [3.056, 0.05, 0.637], [7.204, 8.56, 11.757], [9.847, 5.146, 11.04], [1.704, 11.374, 10.478], [2.364, 3.266, 2.542], [10.842, 3.616, 3.651], [6.572, 2.657, 8.729], [1.71, 11.85, 3.501], [1.515, 6.628, 8.345], [13.138, 0.126, 12.378], [9.128, 12.104, 5.619], [11.811, 6.473, 5.106], [9.498, 14.143, 14.268], [14.401, 4.431, 2.954], [11.554, 8.876, 1.105], [7.519, 10.586, 0.62], [4.706, 2.047, 13.949], [3.895, 3.553, 6.412], [3.076, 8.361, 11.352], [6.276, 4.755, 2.988], [11.206, 12.022, 14.75], [8.363, 8.397, 3.831], [8.035, 6.754, 14.673], [7.683, 13.269, 1.45], [3.831, 9.806, 0.566], [7.806, 1.248, 4.751], [9.133, 11.013, 9.76], [14.392, 11.077, 12.14], [4.628, 11.84, 13.361], [3.147, 9.819, 6.711], [11.644, 8.916, 9.9], [11.201, 8.885, 12.711], [7.306, 5.52, 5.483], [0.396, 7.961, 0.328], [13.44, 0.252, 1.992]]}}, "structure_relaxed_by_dft": {"cubic_cell_side_angstrom": 14.897, "positions_angstrom": {"Ge": [[8.803, 10.583, 12.737], [10.425, 0.247, 8.692], [5.153, 10.088, 11.588], [10.23, 6.547, 13.378], [4.082, 1.463, 11.123], [9.483, 1.48, 2.592], [14.091, 13.308, 4.813], [13.408, 13.944, 14.786], [0.966, 5.689, 4.785], [9.536, 10.109, 2.232], [9.068, 3.465, 5.479], [2.939, 3.923, 13.396], [11.14, 14.619, 3.109], [2.158, 9.456, 4.384], [10.435, 12.215, 3.21], [4.031, 5.878, 7.844], [2.212, 13.089, 6.022], [7.141, 10.367, 5.473], [3.465, 5.28, 4.142], [11.64, 2.994, 12.198], [11.509, 10.559, 6.385], [1.505, 14.118, 10.03], [13.234, 6.994, 2.728], [2.706, 8.037, 13.996], [7.39, 1.963, 11.155], [12.52, 2.586, 5.79], [4.48, 0.834, 5.148], [11.294, 6.487, 9.077], [10.323, 8.377, 5.701], [7.189, 12.992, 10.063], [14.19, 5.87, 13.95], [1.88, 2.147, 7.53], [0.191, 3.959, 11.288], [8.791, 4.851, 1.653]], "Te": [[0.53, 12.243, 14.662], [4.883, 1.142, 2.523], [1.921, 0.373, 12.285], [11.888, 5.176, 0.093], [3.92, 5.857, 14.819], [2.762, 4.159, 10.724], [6.842, 3.845, 12.847], [5.0, 13.139, 5.859], [12.755, 11.082, 3.914], [5.79, 11.756, 3.562], [14.863, 4.526, 6.936], [0.352, 3.312, 13.943], [3.584, 0.074, 8.66], [11.413, 12.77, 9.571], [13.293, 2.632, 9.959], [1.676, 0.734, 5.103], [14.741, 8.175, 4.819], [5.806, 5.355, 9.739], [14.647, 12.155, 7.286], [9.007, 7.351, 7.729], [10.606, 3.432, 7.534], [5.185, 8.063, 6.85], [3.833, 8.097, 2.966], [14.177, 6.432, 11.429], [5.217, 11.406, 9.292], [6.313, 14.556, 12.044], [7.804, 14.657, 8.12], [9.868, 1.132, 11.286], [11.749, 14.827, 5.709], [8.477, 2.454, 0.3], [14.203, 14.647, 8.58], [3.15, 14.781, 0.723], [7.246, 8.581, 11.764], [9.817, 5.352, 11.086], [1.744, 11.554, 10.516], [2.489, 3.132, 2.707], [10.999, 3.468, 3.607], [6.629, 2.773, 8.784], [1.681, 11.941, 3.608], [1.477, 6.452, 8.334], [13.145, 0.497, 12.673], [9.327, 12.077, 5.706], [11.823, 6.35, 5.002], [9.568, 13.897, 14.047], [14.627, 4.381, 2.848], [11.53, 8.761, 1.317], [7.423, 10.662, 0.769], [4.684, 2.057, 14.101], [3.994, 3.697, 6.367], [3.104, 8.401, 11.403], [6.395, 4.688, 2.925], [11.511, 12.142, 0.06], [8.309, 8.478, 3.874], [8.024, 6.698, 14.763], [7.8, 13.413, 1.241], [3.931, 9.866, 0.541], [7.932, 1.201, 4.727], [9.197, 11.122, 9.977], [14.514, 11.278, 12.223], [4.654, 11.883, 13.345], [2.996, 9.697, 6.88], [11.746, 8.999, 10.121], [11.25, 9.002, 12.883], [7.449, 5.519, 5.418], [0.283, 7.968, 0.213], [13.534, 0.281, 2.198]]}}, "run_times": ["melt and quench on a learned NEP in LAMMPS, and an anneal on PET-MAD-S 1.6, 6 runs (100 atoms): 736 to 865 s each on 4 vCPUs (Intel Xeon).", "r²SCAN+rVV10 relaxation in VASP, 6 runs (100 atoms): 643 to 1,820 s each on 16 vCPUs (AMD EPYC, Intel Xeon).", "r²SCAN response to a field in VASP, with no result: 67 s on 16 vCPUs (Intel Xeon).", "r²SCAN+rVV10 elastic constants in VASP, 6 runs (100 atoms): 756 to 1,732 s each on 16 vCPUs (AMD EPYC, Intel Xeon).", "HSE06 levels in VASP, 4 runs (100 atoms): 233 to 349 s each on 16 vCPUs (AMD EPYC, Intel Xeon).", "r²SCAN optical spectrum in VASP, 4 runs (100 atoms): 452 to 782 s each on 16 vCPUs (AMD EPYC, Intel Xeon).", "r²SCAN response to a field in VASP, 3 runs (100 atoms): 1,940 to 3,741 s each on 16 vCPUs (AMD EPYC, Intel Xeon).", "r²SCAN+rVV10 force constants in VASP, 3 runs (100 atoms): 490 to 824 s each on 16 vCPUs (AMD EPYC, Intel Xeon)."]}